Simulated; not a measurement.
{"formula": "Sr3Pd2Au2Ge4", "space_group": "Immm", "property": "Mössbauer parameters", "of": {"nucleus": "197Au"}, "method": {"name": "r²SCAN", "program": "dft", "known_error": "Those of linear gold(I) were 11 to 38% too small, and those of square-planar gold(III) up to 1.9 mm/s off, most of all where the measured one is near zero."}, "notes": ["Spin–orbit coupling is left out, which can move the gradients at and beside Au. In our tests it moved some heavy elements' by next to nothing, and Bi's in Bi₂Se₃ by over half.", "Where the asymmetry is near 1, the signs and Vzz's axis say little.", "The line was fitted to shifts from −1.47 to +2.45 mm/s, so one outside that range may be further off."], "caution": "The crystal's structure or ground state is in some doubt; see the notes after the results.", "values": {"sites": {"Au": {"isomer_shift_mm_per_s": null, "quadrupole_splitting_mm_per_s": 0.27, "Vzz_1e21_V_per_m2": 2.26, "asymmetry": 0.91, "Vzz_axis": "along c"}}}, "structure": {"cell": {"a": 4.439, "b": 4.503, "c": 25.097}, "sites": [["Sr", "2a", 0, 0, 0], ["Sr", "4j", 0.5, 0, 0.1462], ["Pd", "4j", 0.5, 0, 0.4047], ["Au", "4i", 0, 0, 0.2475], ["Ge", "4i", 0, 0, 0.4512], ["Ge", "4j", 0.5, 0, 0.3066]], "relaxed_in": "r²SCAN", "starting_structure": "a calculated one from the Open Quantum Materials Database"}, "ground_state": {"method": "r²SCAN", "program": "dft", "energy_above_hull_meV_per_atom": 83, "magnetic_order": "none"}, "notes_on_the_results": {"notes": ["The parameters are for atoms at rest. Velocities are for the γ ray of 77.3 keV. The splitting has the sign of eQVzz, for the ground level's tabulated quadrupole moment Q of +547 mb (Stone, IAEA, INDC(NDS)-0833, 2021).", "At Au the isomer shift comes out as +2.67 mm/s.", "At Au, a coarser mesh of k-points changes the quadrupole splitting by 0.02 mm/s.", "By Löwdin's projections in the DFT code, Au's d orbitals hold 9.60 electrons, and dxy + dx²−y² − (dxz + dyz)/2 − dz² is +0.01, with z along the axis of Vzz. These counts move charge from anions to cations, so they compare only between sites with like neighbours, and to about 0.03 electron. A positive imbalance makes Vzz more positive, but uneven p orbitals, which aren't counted, often outweigh it.", "The isomer shift is against a source in Pt, from the density at the nucleus by a straight line that is fitted to the measured shifts of 12 sites. It misses those by nearly a fifth of their range, so the shift isn't given as a value.", "The remaining notes are on the crystal's structure and ground state.", "The crystal lies 83 meV per atom above another structure of this formula, one from OQMD in space group Immm too but with its atoms arranged differently."]}, "run_times": {"this_property": ["r²SCAN single point with electric field gradients (11 atoms, 800 k-points): 2.3 min on 4 vCPUs (Intel Xeon).", "r²SCAN single point with electric field gradients on a coarser k-mesh as a check (11 atoms, 432 k-points): 95 s on 4 vCPUs (Intel Xeon).", "r²SCAN single point (11 atoms, 432 k-points): 22 s on 16 vCPUs (Intel Xeon).", "Together these used 21 vCPU-minutes."]}}